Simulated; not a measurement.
{"formula": "Sc6Pt13In4", "space_group": "Im-3m", "property": "relaxed structure and formation energy", "method": {"name": "r²SCAN", "program": "our DFT code", "known_error": "On alloys and other crystals with few anions or none in our tests, it missed measured formation enthalpies by 0.05 eV per atom and volumes by 1.5% on average. Its competing phases and elements may have used any of our builds. Put on one zero, their energies agreed within 0.13 meV per atom in nine of ten, but about one magnetic run in fifty ended in another state."}, "notes": ["The values with spin–orbit coupling rest on a further run, with no atom moved. All the others leave it out. In our tests on six compounds, our DFT code and VASP differed by 0.01 eV per atom on average in the coupling's effect on the formation energy.", "The hull is built from a list of measured and predicted phases of these elements, in the same method. Most of those were relaxed by a learned potential and then loosely by DFT, which in a few left the potential's cell as it was.", "In our tests the cohesive energies of 22 transition metals missed by 0.4 eV per atom on average, and a compound carries its elements' errors in proportion.", "The states at the Fermi level are averaged over about 0.1 eV.", "A label such as Pt1 counts that element's sites, in the structure's order.", "The formation energy is relative to hcp Sc (ferromagnetic in r²SCAN, unlike the real metal; the moments lower that metal by about 40 meV per Sc atom), fcc Pt and tetragonal In.", "Our list of phases has no other structure of this formula, so none was compared."], "values": {"formation_energy_eV_per_atom": -0.937, "energy_above_hull_meV_per_atom": 134, "cohesive_energy_eV_per_atom": 5.62, "band_gap_eV": 0.0, "states_at_fermi_level_per_eV_per_atom": 0.53, "unenhanced_sommerfeld_coefficient_mJ_per_K2_per_mol_of_atoms": 1.25, "density_g_per_cm3": 12.81, "volume_Å3_per_atom": 18.4, "magnetic_order": "none", "formation_energy_with_spin_orbit_eV_per_atom": -0.908, "band_gap_with_spin_orbit_eV": 0.0, "states_at_fermi_level_with_spin_orbit_per_eV_per_atom": 0.53, "dimensions_of_bonding": 3, "is_polar": false, "nearest_neighbours_Å": {"Pt–In": 2.7, "Sc–Pt": 2.79}, "neighbours": {"Sc": "9 Pt (1 at 2.79, 4 at 2.82 and 4 at 3.32 Å) and 4 In at 3.37 Å", "Pt1": "6 Sc at 2.79 Å [octahedron]", "Pt2": "2 In at 2.70 Å, 6 Pt (4 at 2.75 and 2 at 2.90 Å) and 4 Sc (2 at 2.82 and 2 at 3.32 Å)", "In": "6 Pt at 2.70 Å and 6 Sc at 3.37 Å [icosahedron]"}, "shortest_distances_of_other_pairs_Å": {"Sc–Sc": 3.88}, "lowest_mixture_of_other_formulas": [{"formula": "ScPt2", "space_group": "I4_1/amd", "share_of_atoms": 0.522, "formation_energy_eV_per_atom": -1.218, "structure_is_from": "Alexandria"}, {"formula": "ScPt2In", "space_group": "Pmma", "share_of_atoms": 0.348, "formation_energy_eV_per_atom": -1.022, "structure_is_from": "our own calculations"}, {"formula": "PtIn2", "space_group": "Fm-3m", "share_of_atoms": 0.13, "formation_energy_eV_per_atom": -0.608, "structure_is_from": "the Materials Project"}], "energy_above_that_mixture_meV_per_atom": 134}, "structure": {"cell": {"a": 9.46}, "sites": [["Sc", "12e", 0.2949, 0, 0], ["Pt", "2a", 0, 0, 0], ["Pt", "24h", 0, 0.3469, 0.3469], ["In", "8c", 0.25, 0.25, 0.25]], "relaxed_in": "r²SCAN", "before_relaxation": {"source": "a guess, made by putting other elements into a known structure and scaling its cell", "space_group": "Im-3m", "cell": {"a": 9.484}, "sites": [["Sc", "12e", 0.3004, 0, 0], ["Pt", "2a", 0, 0, 0], ["Pt", "24h", 0, 0.3243, 0.3243], ["In", "8c", 0.25, 0.25, 0.25]]}}, "notes_on_the_results": {"notes": ["DFT reaches this structure both by itself and after a learned potential has taken the relaxation's first steps. No distortion of lower symmetry was looked for, except any that an order of spins or orbitals brings, so the crystal may be unstable against one.", "No lower state came from starting with parallel or opposed spins."]}, "run_times": {"relaxation_and_ground_state": ["The learned potential PET-MAD, first guess at the structure, which DFT may not use (23 atoms): 9 s on 4 vCPUs (AMD EPYC).", "Our DFT code, r²SCAN single point, 6 runs (23 atoms): from 20 s (5×5×5 k-mesh, light settings) to 54 s (6×6×6 k-mesh) on 4 vCPUs (Intel Xeon), summing to 3.1 min.", "Our DFT code, r²SCAN single point, 8 runs (spin-polarised, light settings): from 11 s (23 atoms, 5×5×5 k-mesh) to 1.7 min (46 atoms, 64 k-points) on 16 vCPUs, summing to 5.6 min.", "Our DFT code, r²SCAN relaxation (23 atoms, 5×5×5 k-mesh, 5 steps): 14 s on 16 vCPUs (Intel Xeon).", "Our DFT code, r²SCAN relaxation (23 atoms, 32 k-points, 6 steps): 53 s on 4 vCPUs (Intel Xeon).", "Our DFT code, r²SCAN single point with band energies (23 atoms, 5×5×5 k-mesh, bands at 29 k-points): 18 s on 16 vCPUs (Intel Xeon).", "Our DFT code, r²SCAN single point with density of states (23 atoms, 4×4×4 k-mesh, 8×8×8 k-mesh for the density of states): 17 s on 16 vCPUs (Intel Xeon).", "Our DFT code, r²SCAN+SOC single point with density of states (23 atoms, 4×4×4 k-mesh, 8×8×8 k-mesh for the density of states): 23 s on 16 vCPUs (AMD EPYC).", "Together these used 2.1 vCPU-hours."]}}